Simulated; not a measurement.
{"formula": "BaIrF6", "space_group": "R-3", "property": "lattice thermal conductivity", "of": {"temperature_K": 300}, "method": {"name": "the phonons' Boltzmann equation with three-phonon, four-phonon and isotope scattering but none by spins, and wave-like tunnelling between branches, on forces from r²SCAN", "program": "The DFT code, phono3py 4.13 and FourPhonon 1.3, with our own scripts for the force constants", "known_error": "Our test against measurement left out runs that failed such a check."}, "notes": ["Wavevectors q are in the reciprocal axes of the conventional cell.", "The values leave out spin–orbit coupling.", "The remaining notes are on the crystal's structure and ground state.", "With spin–orbit coupling a gap in r²SCAN is usually too narrow, so it needn't be nearer the real one than the gap without.", "The magnetic orders were compared without spin–orbit coupling, which is strong on Ir, and can change which is lowest.", "r²SCAN can choose the wrong magnetic order, or give one to a crystal that really has none."], "caution": "Some of these results are doubtful; see the notes after them.", "structure": {"cell": {"a": 7.387, "c": 7.267}, "sites": [["Ba", "3a", 0, 0, 0], ["Ir", "3b", 0, 0, 0.5], ["F", "18f", 0.068, 0.2318, 0.6664]], "relaxed_in": "r²SCAN", "starting_structure": "a measured one from the Crystallography Open Database"}, "values": {"conductivity_W_per_m_K": null}, "ground_state": {"method": "r²SCAN", "program": "dft", "energy_above_hull_meV_per_atom": 0, "magnetic_order": "ferromagnetic", "kind_of_order_is_decided_in_this_method": false}, "notes_on_the_results": {"notes": ["The conductivity isn't settled, since the fitted force constants miss the cubic forces by 27.2%, where the limit is 25%. That is a failure of the fit, which in a magnet or a metal can come of the electrons changing their state as the atoms move.", "The solution itself came to 1.84 W/(m K), as a mean over directions. That and the figures below may be far off, and count as no values. The force constants were fitted to the forces in 170 randomly displaced supercells, with Born charges found by perturbation theory with PBEsol+U, on the crystal as relaxed in that, with a U of 2.5 eV on Ir.", "By direction, the solution came to 1.64 W/(m K) in the plane of a and b, and 2.22 along c.", "The forces are those of the ferromagnetic state that was calculated, at 0 K. Its spins then have less symmetry than the crystal, so the fit averages the force constants over their domains, and misses the harmonic forces by 4.5%. Heat that the spins carry is left out, and so is their scattering of phonons. That scattering would lower the lattice's part, above all where the spins are disordered. In our test at 300 K, MnF₂, MnO and MnTe, and NiO and Fe₂O₃ with a U, came out at 0.7 to 1.4 times their measured conductivities, but Cr₂O₃ at 3.4 times.", "The heat capacity is 2.49 MJ/(m³ K). In displacements as large as classical thermal motion's, the cubic forces are 19% of the harmonic ones. The strongest bonds set that figure, which says little of a loosely held atom. Over all the modes, most of which carry little heat, the phonons' widths are on average 5.0% of their frequencies. Four-phonon collisions make 15% of the scattering of those that carry the heat.", "Half of the heat is carried by phonons below 54 cm⁻¹, and nine tenths below 207, in a spectrum that reaches 606 and whose widest gap runs from 456 to 529. Half is carried by free paths of over 6.3 nm, in modes that hold 3.1% of the heat capacity. Half is carried by phonons that are faster than 1.8 km/s, and half by those that live longer than 3.2 ps. These medians follow whichever modes still carry the heat, so more scattering can raise them.", "By frequency, in steps of 50 cm⁻¹ from zero, the shares of the heat are 45, 39, 4, 1, 3, 1, 0, 0 and 2%, with 3% above 450. By branch, counted from the lowest at each wavevector, the first 6 carry 23, 23, 26, 8, 4 and 1%, and the other 18 together 15%.", "These are the 8 modes with the largest shares of the heat on this mesh of 1,323 wavevectors, each with its number of equivalent wavevectors, its frequency, speed and lifetime, and their joint share: branch 3 at q = (1/7, 0, 0), ×6, 26 cm⁻¹, 3.4 km/s, 13 ps, 3.2%; branch 3 at q = (0, 1/7, 1/9), ×6, 31 cm⁻¹, 3.3 km/s, 10 ps, 1.9%; branch 2 at q = (1/7, 0, 0), ×6, 15 cm⁻¹, 2.1 km/s, 20 ps, 1.9%; branch 3 at q = (1/7, 0, 1/9), ×6, 28 cm⁻¹, 3.0 km/s, 11 ps, 1.7%; branch 3 at q = (0, 0, 1/9), ×2, 20 cm⁻¹, 3.8 km/s, 18 ps, 1.3%; branch 1 at q = (1/7, 0, 1/9), ×6, 19 cm⁻¹, 2.1 km/s, 17 ps, 1.2%; branch 2 at q = (1/7, 0, 1/9), ×6, 20 cm⁻¹, 2.3 km/s, 12 ps, 1.1%; branch 1 at q = (1/7, 0, 0), ×6, 10 cm⁻¹, 1.5 km/s, 21 ps, 1.0%. The modes nearest Γ also stand for the longer waves that the mesh misses, so their shares, and those of the lowest frequencies, depend on the mesh. The four-phonon rates are sampled at random, so the lifetime and share of a mode that is scattered mostly that way can be far off.", "It would be 18% higher without four-phonon scattering, the same with one isotope of each element, and 1% lower by relaxation times, which treat every collision as resisting the flow. Tunnelling between modes gives 14% of it, or 0.26 W/(m K), which is left out of the shares of the heat above. Our own correction for the longest sound waves, which phono3py's mesh samples poorly, gives 6% of the conductivity. In grains of 100 nm, whose walls scatter every phonon, it is 1.67 W/(m K), or 91% as much. Of the heat in those grains, tunnelling aside, half is carried below 58 cm⁻¹ and nine tenths below 218, and the lowest three branches carry 69%. With the bulk crystal's tunnelling, the conductivity within such a grain is 1.49 W/(m K) along a, 1.49 along b and 2.03 along c. Tunnelling isn't calculated again for the mean values without four-phonon scattering, with one isotope of each element and in grains, but is held at 0.26 W/(m K).", "By the fitted force constants, the lowest optical mode at Γ is 90 cm⁻¹, moving the atoms mostly perpendicular to c, with 68% of its kinetic energy on Ba, 21% on Ir and 11% on F; and the lowest mode of the waves that double the cell, at q = (0, 1/2, 1), is 51 cm⁻¹, moving the atoms mostly along c, with 40% of its kinetic energy on Ba, 40% on Ir and 20% on F.", "At 300 K its phonons are strongly damped. Heat then also shifts their frequencies, which is left out, and can change the value by a third or more.", "A separate calculation of its harmonic spectrum, by frozen waves, found no imaginary mode at its own wavevectors.", "The remaining notes are on the crystal's structure and ground state.", "Learned potentials relaxed some other structures of this formula and put them higher, and DFT didn't calculate them, so one may still be lower.", "The magnetic order is undecided, since the lowest states are too close to rank with confidence.", "A distortion to a lower symmetry strains the crystal by up to 2.4% and shifts atoms by up to 0.02 Å, which is averaged out in the structure that is given.", "Without a U, the gap in r²SCAN of a compound with moments on an open d shell can be several times too narrow."]}, "run_times": {"this_property": ["Drawing of randomly displaced supercells: 1 s on 4 vCPUs (Intel Xeon).", "r²SCAN single point, 174 runs (spin-polarised): from 14 s (24 atoms, 24 k-points) to 87 s (32 atoms, 16 k-points) on 16 vCPUs, summing to 94 min.", "PBEsol+U single point, 4 runs (8 atoms, spin-polarised): from 8 s (48 k-points, light settings) to 11 s (96 k-points) on 4 vCPUs (AMD EPYC), summing to 36 s.", "PBEsol+U search for the lowest filling of the orbitals, 2 runs (8 atoms, 3×3×3 k-mesh, spin-polarised, light settings): 5 to 23 s each on 4 vCPUs (AMD EPYC).", "PBEsol+U relaxation, 2 runs (8 atoms, spin-polarised): 15 s (96 k-points, 10 steps) and 16 s (360 k-points, 2 steps) on 16 vCPUs (AMD EPYC).", "PBEsol+U single point with band energies, 2 runs (8 atoms, 360 k-points, spin-polarised): 13 s (bands at 60 k-points) and 20 s (bands at 307 k-points) on 16 vCPUs (AMD EPYC).", "PBEsol+U DFPT permittivity and Born charges with their ground state (8 atoms, 240 k-points, spin-polarised): 1.9 min on 16 vCPUs (AMD EPYC).", "phono3py and FourPhonon, phonon Boltzmann transport with three-phonon scattering and randomly sampled four-phonon processes, after a fit of force constants to given forces (8 atoms, 1,323 three-phonon q-points): 4.3 min on 16 vCPUs (Intel Xeon).", "Together these used 27 vCPU-hours."]}}